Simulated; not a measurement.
{"formula": "Mg4NiPt3", "space_group": "I4/mmm", "property": "surface energy and work function", "of": {"face": "(1 0 1)", "termination": "half a plane of Ni, with Mg at 0.52 Å beneath it as cut"}, "method": {"name": "r²SCAN on a slab", "program": "dft", "known_error": "In our r²SCAN tests, work functions were 0.2 eV too low on average and up to 0.7 (37 faces of 16 crystals), and five elements' mean surface energies within 21% of measurement; compounds' are untested."}, "notes": ["The slab has no spin, so any moment that Ni would take up at the face is left out.", "The surface stress is rough: in our test on one face of a metal, it went from 0.8 to 1.9 N/m with the mesh and the thickness.", "The cut leaves half of one plane on each side, and a face that ends in a whole plane can have very different values.", "The cut breaks 20.9 Mg–Pt (2.69 to 2.72 Å), 17.4 Mg–Mg (2.98 to 3.16 Å), 13.9 Mg–Ni (2.69 Å), 10.4 Ni–Pt (2.97 to 3.16 Å) and 7.0 Pt–Pt (3.16 Å) bonds per nm², for the two new faces together.", "The slab is bare and stoichiometric. A learned potential (PET-OMat) chose its cut and starting positions, from which r²SCAN relaxed it. A reconstruction may have been missed, and no other thickness was tried.", "The values leave out spin–orbit coupling."], "values": {"surface_energy_J_per_m2": 1.48, "work_function_eV": 4.03, "tensile_surface_stress_averaged_over_directions_N_per_m": 1.4, "outer_atoms_move_out_from_slab_middle_A": {"Ni": -0.5}}, "structure": {"cell": {"a": 4.475, "c": 12.03}, "sites": [["Mg", "8g", 0, 0.5, 0.1237], ["Ni", "2a", 0, 0, 0], ["Pt", "2b", 0, 0, 0.5], ["Pt", "4e", 0, 0, 0.2471]], "relaxed_in": "r²SCAN", "starting_structure": "a calculated one from the Alexandria database", "slab": {"atoms": 48, "thickness_A": 12.6, "surface_cell": {"a": 6.8, "b": 8.95, "gamma": 70.8}}}, "ground_state": {"method": "r²SCAN", "program": "dft", "energy_above_hull_meV_per_atom": 42, "magnetic_order": "none"}, "notes_on_the_results": {"notes": ["Another cut of this face gives 1.52 J/m², as the mean of its two sides."]}, "run_times": {"this_property": ["The learned potential PET-OMat, first guess at the structure, which DFT may not use (8 atoms): 8 s on 4 vCPUs (AMD EPYC).", "The learned potential PET-OMat, screening and relaxations of candidate slabs, 3 runs (at most 112 atoms): from 48 s (1 face) to 4.0 min (14 faces) on 16 vCPUs, summing to 5.8 min.", "r²SCAN relaxation in a fixed cell, 6 runs (cell with vacuum): from 16 s (24 atoms, 81 k-points, 4 steps) to 3.5 min (48 atoms, 30 k-points, 7 steps) on 16 vCPUs, summing to 6.8 min.", "r²SCAN single point, 9 runs: from 21 s (24 atoms, 169 k-points, cell with vacuum) to 4.0 min (48 atoms, 56 k-points, cell with vacuum) on 16 vCPUs, summing to 12 min.", "r²SCAN single point, 2 runs (8 atoms): 39 s (1,859 k-points) and 61 s (1,664 k-points) on 4 vCPUs (AMD EPYC).", "Together these used 6.8 vCPU-hours.", "These runs were for 6 cuts of its faces together."]}}